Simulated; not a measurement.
{"formula": "Ca2Ag2In", "space_group": "P4/mbm", "property": "plasma frequency and Fermi velocity", "method": {"name": "r²SCAN", "program": "The DFT code and BoltzTraP2 26.3.1", "known_error": "In our tests on 28 metals, its plasma frequencies missed the measured ones by 13% in the median and were mostly too high, most of all in the magnets Fe and FeSn, at 1.7 and 2.6 times the measured."}, "notes": ["BoltzTraP2 interpolated the bands from 560 irreducible k-points. The sums over the Fermi surface are at 300 K, without spin–orbit coupling. The plasma frequency is Drude's, unscreened. All electrons are taken to have one mean free path λ, which isn't calculated. Correlations that make electrons heavier are left out."], "caution": "The crystal's structure or ground state is in some doubt; see the notes after the results.", "structure": {"cell": {"a": 7.849, "c": 4.077}, "sites": [["Ca", "4g", 0.178, 0.678, 0], ["Ag", "4h", 0.3756, 0.8756, 0.5], ["In", "2b", 0, 0, 0.5]], "relaxed_in": "r²SCAN", "starting_structure": "a calculated one from the Alexandria database"}, "values": {"plasma_frequency_eV": 4.56, "rms_fermi_velocity_1e5_m_per_s": 6.11, "resistivity_times_mean_free_path_1e-16_ohm_m2": 15.9, "lowest_plasma_frequency_eV": 4.21, "highest_plasma_frequency_eV": 5.2, "resistivity_times_mean_free_path_along_best_axis_1e-16_ohm_m2": 13.4, "resistivity_times_mean_free_path_along_worst_axis_1e-16_ohm_m2": 17.6}, "ground_state": {"method": "r²SCAN", "program": "dft", "energy_above_hull_meV_per_atom": 38, "magnetic_order": "none"}, "notes_on_the_results": {"notes": ["The plasma frequency is 4.21 eV in the ab plane and 5.20 along c, with a root mean square of 4.56. On their own k-mesh, these sums have 0.53 states per eV and atom at the Fermi level.", "The resistivity times λ is 17.6 × 10⁻¹⁶ Ω m² in the ab plane and 13.4 along c, with a harmonic mean of 15.9.", "The remaining notes are on the crystal's structure and ground state.", "The crystal lies 38 meV per atom above another structure of this formula, one built by analogy with a form of LiCa₂Ag₂, in space group C2/c."]}, "run_times": {"this_property": ["r²SCAN single point with band energies (10 atoms, 180 k-points, bands at 42 k-points): 24 s on 4 vCPUs (AMD EPYC).", "r²SCAN single point with band energies, 6 runs (10 atoms, 180 k-points): from 12 s (bands at 96 k-points) to 24 s (bands at 320 k-points) on 16 vCPUs (AMD EPYC), summing to 1.7 min.", "BoltzTraP2, band interpolation and Boltzmann transport, 4 runs (10 atoms, 8 bands): from 9 s (42 irreducible k-points) to 15 s (224 irreducible k-points) on 4 vCPUs (AMD EPYC), summing to 49 s.", "Together these used 32 vCPU-minutes."]}}